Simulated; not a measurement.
{"formula": "Y8Cu7MgO20", "space_group": "P1", "property": "electric field gradients and quadrupole couplings", "method": {"name": "r²SCAN+U (U = 3 eV on Cu)", "program": "dft", "known_error": "In our tests on 74 crystals, none a known magnet or with a U, 83 quadrupole couplings lay typically 10% from the measured ones, but small ones can be far off, and in four salts with nearly degenerate d orbitals Fe's Mössbauer splittings were mostly 1.6 to 3 times too large."}, "notes": ["The gradients are for atoms at rest. Vzz is the tensor's principal value of largest size. A coupling is the size of eQVzz/h, for the isotope's tabulated quadrupole moment Q (Stone, IAEA, INDC(NDS)-0833, 2021). A site's number counts its element's sites in the structure's order.", "The gradients are those of the magnetic state, whose order, uneven filling of the orbitals or slight distortion can give a site a gradient or an asymmetry that the structure's symmetry forbids. Where it makes a site's atoms differ, the largest is given. An NQR line leaves out the hyperfine field of that order, which would split it.", "The remaining notes are on the crystal's structure and ground state.", "In our tests on ten oxides and oxychlorides of divalent Cu, the gap in r²SCAN with a U missed measured ones by 0.4 eV on average, and was from 1.0 too narrow to 0.4 too wide.", "r²SCAN+U can choose the wrong magnetic order, or give one to a crystal that really has none."], "caution": "Some of these results are doubtful; see the notes after them.", "structure": {"cell": {"a": 3.492, "b": 10.799, "c": 12.51, "alpha": 90.36, "beta": 90.08, "gamma": 90.27}, "sites": [["Y", "1a", 0, 0, 0], ["Y", "1a", 0.0044, 0.1673, 0.6745], ["Y", "1a", 0.0356, 0.6684, 0.6692], ["Y", "1a", 0.0371, 0.5015, 0.0076], ["Y", "1a", 0.4961, 0.4155, 0.5037], ["Y", "1a", 0.4902, 0.2478, 0.1761], ["Y", "1a", 0.5508, 0.7506, 0.1739], ["Y", "1a", 0.5479, 0.9159, 0.5034], ["Cu", "1a", 0.1104, 0.9687, 0.2868], ["Cu", "1a", 0.1133, 0.6969, 0.3882], ["Cu", "1a", 0.4398, 0.2219, 0.8896], ["Cu", "1a", 0.4413, 0.947, 0.7843], ["Cu", "1a", 0.6092, 0.452, 0.7883], ["Cu", "1a", 0.9285, 0.1959, 0.3907], ["Cu", "1a", 0.9323, 0.4688, 0.288], ["Mg", "1a", 0.5238, 0.7106, 0.8846], ["O", "1a", -0.0018, 0.5314, 0.438], ["O", "1a", -0.0019, 0.3807, 0.1498], ["O", "1a", -0.0016, 0.605, 0.845], ["O", "1a", 0.0473, 0.8832, 0.1466], ["O", "1a", 0.0429, 0.784, 0.5245], ["O", "1a", 0.0493, 0.0308, 0.4363], ["O", "1a", 0.0512, 0.6341, 0.24], ["O", "1a", 0.1215, 0.0844, 0.8375], ["O", "1a", 0.4348, 0.8341, 0.3376], ["O", "1a", 0.5062, 0.2838, 0.741], ["O", "1a", 0.5043, 0.1357, 0.0273], ["O", "1a", 0.5029, 0.8857, 0.9327], ["O", "1a", 0.5088, 0.0363, 0.6477], ["O", "1a", 0.5344, 0.6304, 0.031], ["O", "1a", 0.5359, 0.7817, 0.7306], ["O", "1a", 0.5402, 0.5316, 0.6518], ["O", "1a", 0.5483, 0.3912, 0.9329], ["O", "1a", 0.6105, 0.3329, 0.3398], ["O", "1a", 0.986, 0.1339, 0.2413], ["O", "1a", 0.9983, 0.2837, 0.5288]], "relaxed_in": "r²SCAN+U (U = 3 eV on Cu)", "starting_structure": "a calculated one from the Materials Project"}, "values": {"sites": {"Y1": {"Vzz_1e21_V_per_m2": 7.67, "asymmetry": 0.12}, "Y2": {"Vzz_1e21_V_per_m2": 8.4, "asymmetry": 0.47}, "Y3": {"Vzz_1e21_V_per_m2": 8.37, "asymmetry": 0.32}, "Y4": {"Vzz_1e21_V_per_m2": 9.14, "asymmetry": 0.43}, "Y5": {"Vzz_1e21_V_per_m2": 7.76, "asymmetry": 0.08}, "Y6": {"Vzz_1e21_V_per_m2": 8.24, "asymmetry": 0.25}, "Y7": {"Vzz_1e21_V_per_m2": 8.49, "asymmetry": 0.47}, "Y8": {"Vzz_1e21_V_per_m2": 8.33, "asymmetry": 0.1}, "Cu1": {"Vzz_1e21_V_per_m2": -9.17, "asymmetry": 0.27, "Vzz_axis": "at 77° to its shortest bond (to O)", "isotope": "63Cu", "quadrupole_coupling_size_MHz": 48.8, "highest_NQR_line_MHz": 24.7}, "Cu2": {"Vzz_1e21_V_per_m2": -8.91, "asymmetry": 0.19, "Vzz_axis": "at 76° to its shortest bond (to O)", "isotope": "63Cu", "quadrupole_coupling_size_MHz": 47.4, "highest_NQR_line_MHz": 23.8}, "Cu3": {"Vzz_1e21_V_per_m2": -9.14, "asymmetry": 0.26, "Vzz_axis": "at 76° to its shortest bond (to O)", "isotope": "63Cu", "quadrupole_coupling_size_MHz": 48.6, "highest_NQR_line_MHz": 24.6}, "Cu4": {"Vzz_1e21_V_per_m2": -9.2, "asymmetry": 0.24, "Vzz_axis": "at 75° to its shortest bond (to O)", "isotope": "63Cu", "quadrupole_coupling_size_MHz": 48.9, "highest_NQR_line_MHz": 24.7}, "Cu5": {"Vzz_1e21_V_per_m2": -10.9, "asymmetry": 0.11, "Vzz_axis": "at 80° to its shortest bond (to O)", "isotope": "63Cu", "quadrupole_coupling_size_MHz": 57.7, "highest_NQR_line_MHz": 28.9}, "Cu6": {"Vzz_1e21_V_per_m2": -8.9, "asymmetry": 0.24, "Vzz_axis": "at 77° to its shortest bond (to O)", "isotope": "63Cu", "quadrupole_coupling_size_MHz": 47.4, "highest_NQR_line_MHz": 23.9}, "Cu7": {"Vzz_1e21_V_per_m2": -9.35, "asymmetry": 0.24, "Vzz_axis": "at 76° to its shortest bond (to O)", "isotope": "63Cu", "quadrupole_coupling_size_MHz": 49.7, "highest_NQR_line_MHz": 25.1}, "Mg": {"Vzz_1e21_V_per_m2": 2.25, "asymmetry": 0.38, "isotope": "25Mg", "quadrupole_coupling_size_MHz": 10.8, "highest_NQR_line_MHz": 3.16}, "O1": {"Vzz_1e21_V_per_m2": -4.26, "asymmetry": 0.33, "isotope": "17O", "quadrupole_coupling_size_MHz": 2.63, "highest_NQR_line_MHz": 0.774}, "O2": {"Vzz_1e21_V_per_m2": 5.08, "asymmetry": 0.47, "isotope": "17O", "quadrupole_coupling_size_MHz": 3.14, "highest_NQR_line_MHz": 0.907}, "O3": {"Vzz_1e21_V_per_m2": 5.31, "asymmetry": 0.64, "isotope": "17O", "quadrupole_coupling_size_MHz": 3.29, "highest_NQR_line_MHz": 0.923}, "O4": {"Vzz_1e21_V_per_m2": 5.0, "asymmetry": 0.37, "isotope": "17O", "quadrupole_coupling_size_MHz": 3.09, "highest_NQR_line_MHz": 0.904}, "O5": {"Vzz_1e21_V_per_m2": 5.06, "asymmetry": 0.44, "isotope": "17O", "quadrupole_coupling_size_MHz": 3.13, "highest_NQR_line_MHz": 0.909}, "O6": {"Vzz_1e21_V_per_m2": -4.27, "asymmetry": 0.29, "isotope": "17O", "quadrupole_coupling_size_MHz": 2.64, "highest_NQR_line_MHz": 0.779}, "O7": {"Vzz_1e21_V_per_m2": -4.28, "asymmetry": 0.22, "isotope": "17O", "quadrupole_coupling_size_MHz": 2.65, "highest_NQR_line_MHz": 0.787}, "O8": {"Vzz_1e21_V_per_m2": -6.86, "asymmetry": 0.49, "isotope": "17O", "quadrupole_coupling_size_MHz": 4.24, "highest_NQR_line_MHz": 1.22}, "O9": {"Vzz_1e21_V_per_m2": -6.84, "asymmetry": 0.46, "isotope": "17O", "quadrupole_coupling_size_MHz": 4.23, "highest_NQR_line_MHz": 1.22}, "O10": {"Vzz_1e21_V_per_m2": -4.6, "asymmetry": 0.24, "isotope": "17O", "quadrupole_coupling_size_MHz": 2.85, "highest_NQR_line_MHz": 0.845}, "O11": {"Vzz_1e21_V_per_m2": 5.16, "asymmetry": 0.5, "isotope": "17O", "quadrupole_coupling_size_MHz": 3.19, "highest_NQR_line_MHz": 0.916}, "O12": {"Vzz_1e21_V_per_m2": 4.91, "asymmetry": 0.24, "isotope": "17O", "quadrupole_coupling_size_MHz": 3.04, "highest_NQR_line_MHz": 0.902}, "O13": {"Vzz_1e21_V_per_m2": 4.9, "asymmetry": 0.44, "isotope": "17O", "quadrupole_coupling_size_MHz": 3.03, "highest_NQR_line_MHz": 0.879}, "O14": {"Vzz_1e21_V_per_m2": -1.3, "asymmetry": 0.81, "isotope": "17O", "quadrupole_coupling_size_MHz": 0.803, "highest_NQR_line_MHz": 0.219}, "O15": {"Vzz_1e21_V_per_m2": 4.21, "asymmetry": 0.26, "isotope": "17O", "quadrupole_coupling_size_MHz": 2.61, "highest_NQR_line_MHz": 0.773}, "O16": {"Vzz_1e21_V_per_m2": 5.62, "asymmetry": 0.39, "isotope": "17O", "quadrupole_coupling_size_MHz": 3.48, "highest_NQR_line_MHz": 1.01}, "O17": {"Vzz_1e21_V_per_m2": -4.54, "asymmetry": 0.68, "isotope": "17O", "quadrupole_coupling_size_MHz": 2.81, "highest_NQR_line_MHz": 0.785}, "O18": {"Vzz_1e21_V_per_m2": -6.82, "asymmetry": 0.5, "isotope": "17O", "quadrupole_coupling_size_MHz": 4.22, "highest_NQR_line_MHz": 1.21}, "O19": {"Vzz_1e21_V_per_m2": -4.14, "asymmetry": 0.35, "isotope": "17O", "quadrupole_coupling_size_MHz": 2.56, "highest_NQR_line_MHz": 0.752}, "O20": {"Vzz_1e21_V_per_m2": 5.02, "asymmetry": 0.44, "isotope": "17O", "quadrupole_coupling_size_MHz": 3.11, "highest_NQR_line_MHz": 0.899}}}, "ground_state": {"method": "r²SCAN+U", "program": "dft", "energy_above_hull_meV_per_atom": 30, "magnetic_order": "ferrimagnetic", "kind_of_order_is_decided_in_this_method": false}, "notes_on_the_results": {"notes": ["By Löwdin's projections, Cu4's d orbitals hold 9.31 electrons, and dxy + dx²−y² − (dxz + dyz)/2 − dz² is −0.58, with z along the axis of Vzz; Cu5's d orbitals hold 9.31 electrons, and dxy + dx²−y² − (dxz + dyz)/2 − dz² is −0.59, with z along the axis of Vzz; Cu7's d orbitals hold 9.31 electrons, and dxy + dx²−y² − (dxz + dyz)/2 − dz² is −0.59, with z along the axis of Vzz. These counts move charge from anions to cations, so they compare only between sites with like neighbours, and to about 0.03 electron. A positive imbalance makes Vzz more positive, but uneven p orbitals, which aren't counted, often outweigh it.", "Where the asymmetry is near 1, Vzz's sign and axis say little.", "The remaining notes are on the crystal's structure and ground state.", "The magnetic order is undecided, since the lowest states are too close to rank with confidence.", "The electrons with a U may settle in several states, and this is the lowest that a search found in this cell."]}, "run_times": {"this_property": ["r²SCAN+U single point with electric field gradients (36 atoms, 96 k-points, spin-polarised): 2.1 min on 16 vCPUs (AMD EPYC).", "r²SCAN+U single point (36 atoms, 96 k-points, spin-polarised): 3.2 min on 16 vCPUs (AMD EPYC).", "Together these used 85 vCPU-minutes."]}}